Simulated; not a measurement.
{"formula": "ErPdBi", "space_group": "F-43m", "property": "relaxed structure and ground state", "method": {"name": "PBE0", "program": "our DFT code", "in_general": "The crystal is relaxed with density functional theory in our DFT code, a plane-wave PAW code, using PBE0, a hybrid functional with a quarter of exact exchange, with spin. DFT starts from a learned potential's guess (PET-MAD or PET-OMat) where that lies near the starting structure, and from the starting structure too where the guess goes far. A few collinear magnetic orders are tried wherever a moment survives, and the relaxation keeps the starting symmetry unless such an order lowers it. All this is at 0 K, for perfectly ordered crystals, without zero-point energy, spin–orbit coupling, a Hubbard U or long-range dispersion forces. Here r²SCAN relaxes each crystal first and searches its magnetic orders. PBE0 then relaxes it again on a coarser k-mesh, and its energy is corrected to the usual mesh by the change that r²SCAN shows between the two. In HSE06, where we tested it, that leaves an error of about 2 meV per atom in an insulator, and up to 20 in a metal. Where both functionals give a crystal no moments and a gap of over 0.15 eV, and r²SCAN shows that the coarser mesh displaces its structure, that is corrected in the same way.", "caveats": ["Holding 4f in the core can leave false steps in formation energy against La and Lu, which keep it in the valence. We haven't measured them in PBE0. A frozen 4f shell overstates the lanthanides' contraction. In our r²SCAN tests against measured cells, insulators' volumes were typically 2% too large with Pr or Nd and 1 to 2% too small with Dy to Tm, against 0.5% too large with Y, La or Lu.", "Spin–orbit coupling, which is left out, may narrow or close this gap. In our tests on 266 insulators with bismuth, pooled over methods from PBE and r²SCAN to hybrids and G₀W₀, it took 0.45 eV off the gap in the median, and up to 1.7.", "Our PAW files hold the 4f electrons of Er in the core, as those of a trivalent ion, so its 4f moments and levels are left out unless a method treats that shell by name."]}, "notes": ["Er is calculated as trivalent, with its 4f electrons held in the core, so their moment and levels are left out. Its PAW file is pslibrary's, regenerated by Quantum ESPRESSO 7.5's atomic code with an added f projector that was set by agreement with VASP.", "Holding 4f in the core can leave false steps in formation energy against La and Lu, which keep it in the valence. We haven't measured them in PBE0. A frozen 4f shell overstates the lanthanides' contraction. In our r²SCAN tests against measured cells, insulators' volumes were typically 2% too large with Pr or Nd and 1 to 2% too small with Dy to Tm, against 0.5% too large with Y, La or Lu."], "caution": "Some of these results are doubtful; see the notes after them.", "values": {"volume_Å3_per_atom": 24.25, "density_g_per_cm3": 11.02, "band_gap_eV": 0.58, "least_direct_gap_eV": 0.58, "magnetic_order_without_4f_moments": "none"}, "structure": {"cell": {"a": 6.627}, "sites": [["Er", "4a", 0, 0, 0], ["Pd", "4c", 0.25, 0.25, 0.25], ["Bi", "4b", 0.5, 0.5, 0.5]], "relaxed_in": "PBE0", "starting_structure": "a calculated one from the Materials Project", "before_relaxation": {"space_group": "F-43m", "cell": {"a": 6.642}, "sites": [["Er", "4a", 0, 0, 0], ["Pd", "4c", 0.25, 0.25, 0.25], ["Bi", "4b", 0.5, 0.5, 0.5]]}}, "notes_on_the_results": {"notes": ["Relaxed ErPdBi: space group F-43m, 3 atoms in the primitive cell, 24.25 Å³ per atom, 11.02 g/cm³", "Neighbours: Er has 4 Pd at 2.87 Å and 6 Bi at 3.31 Å. Pd has 4 Er at 2.87 Å and 4 Bi at 2.87 Å. Bi has 4 Pd at 2.87 Å and 6 Er at 3.31 Å.", "Formation energy: −1.189 eV per atom, from hcp Er (space group P6_3/mmc), fcc Pd (space group Fm-3m, ferromagnetic in the lowest state that our search found in PBE0, unlike the real metal) and rhombohedral Bi (space group R-3m).", "Magnetism: no moments. Er's 4f moment is left out, since its 4f electrons are held in the core. No lower state with moments came from a search in r²SCAN, or from a start with high spins in PBE0.", "r²SCAN had relaxed the crystal to 24.33 Å³ per atom.", "Band gap (PBE0): 0.58 eV, direct, at Γ. Spin–orbit coupling, which is left out, may narrow or close this gap. In our tests on 266 insulators with bismuth, pooled over methods from PBE and r²SCAN to hybrids and G₀W₀, it took 0.45 eV off the gap in the median, and up to 1.7. On this structure r²SCAN has no gap. PBE0 is meant for wide gaps. In our tests, those that it put under 5 eV were 0.5 eV too wide on average, though ZnO's and AgCl's were a little too narrow."], "on_the_method": {"caveats": ["On this structure r²SCAN has no gap. PBE0 is meant for wide gaps. In our tests, those that it put under 5 eV were 0.5 eV too wide on average, though ZnO's and AgCl's were a little too narrow."]}}, "run_times": {"this_calculation": ["The learned potential PET-OMat, first guess at the structure, which DFT may not use (3 atoms): 15 s on 4 vCPUs (AMD EPYC).", "Our DFT code, r²SCAN single point, 6 runs (3 atoms): from 4 s (7×7×7 k-mesh) to 8 s (14×14×14 k-mesh) on 4 vCPUs, summing to 35 s.", "Our DFT code, r²SCAN relaxation, 2 runs (3 atoms): 7 s (8×8×8 k-mesh, 4 steps) and 17 s (14×14×14 k-mesh, 5 steps) on 4 vCPUs (Intel Xeon).", "Our DFT code, PBE0 single point, 4 runs (3 atoms): from 11 s (6×6×6 k-mesh) to 64 s (7×7×7 k-mesh, spin-polarised) on 16 vCPUs (Intel Xeon), summing to 2.9 min.", "Our DFT code, PBE0 relaxation (3 atoms, 7×7×7 k-mesh, 4 steps): 66 s on 16 vCPUs (AMD EPYC).", "Our DFT code, r²SCAN single point with band energies, 3 runs (3 atoms, 9×9×9 k-mesh): from 4 s (bands at 2 k-points) to 9 s (bands at 332 k-points) on 4 vCPUs (AMD EPYC), summing to 19 s.", "Our DFT code, PBE0 single point with band energies, 2 runs (3 atoms, 6×6×6 k-mesh): 13 s (bands at 1 k-point) and 31 s (bands at 2 k-points) on 16 vCPUs (AMD EPYC).", "Together these used 82 vCPU-minutes."]}}